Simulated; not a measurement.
{"formula": "KDyMo2O8", "space_group": "Pbcn", "property": "orbital make-up of the electronic states", "method": {"name": "r²SCAN, with Löwdin's projections of the states", "program": "our DFT code", "known_error": "In our tests on 61 crystals, our DFT code and VASP agreed within 0.05 eV on a centre and 1 point on a share nine times in ten, but another choice of orbitals often changes a share by 10 to 60% of itself, and typically moves a centre by 0.1 eV, or by 0.3 for an early metal's d and 0.7 for a metal's p."}, "notes": ["Our DFT code projects the states on free atoms' orbitals, made orthogonal by Löwdin's method, and our own script averages over energy, so counts and shares are approximate.", "A shell's centre is the mean energy of the middle 80% of its filled states, over all its element's atoms, and its marks are the means around their 10% and 90% points. Its count includes its share of the bonds, so a formally empty shell has one too.", "What a shell has below the lowest energy that is counted, as in the 2s bands of N, O and F, is left out, so its count can be short.", "Energies are from the valence-band top, and states are counted down to −12 eV, or −17 for K 3p. A shell may have gaps between its marks, so its centre is a mean and needn't be a level. Weight in a distant band can pull a mark far out, and the centre too.", "The shares of the highest filled and the lowest empty state are means over any states that are degenerate with them. Those within 0.3 eV can differ, since a flatter band nearby can outweigh that state.", "The rest of the states lies in shells that aren't named, such as most elements' outer s, or in no orbital, as between the atoms. Most metals' empty p shells aren't projected on, so their neighbours' counts and shares take in part of that weight.", "The d shell of Dy is wide enough to take in part of the neighbours' states, so its weight in the filled states can be too high.", "The remaining notes are on the crystal's structure and ground state.", "Dy is calculated as trivalent, with its 4f electrons held in the core, so their moment and levels are left out. Its PAW file is pslibrary's, regenerated with an added f projector that was set by agreement with VASP.", "The gap in r²SCAN is usually too narrow, but the 4f levels that are left out, above all Pr's and Tb's, can really lie inside a wide gap, and make the real one narrower still."], "values": {"filled_shells": {"K 3p": {"electrons_per_atom": 6.0, "centre_eV": -10.81, "lower_mark_eV": -10.9, "upper_mark_eV": -10.8}, "Dy 5d": {"electrons_per_atom": 1.1, "centre_eV": -2.95, "lower_mark_eV": -4.5, "upper_mark_eV": -0.9}, "Mo 4d": {"electrons_per_atom": 3.4, "centre_eV": -3.76, "lower_mark_eV": -4.5, "upper_mark_eV": -2.7}, "O 2p": {"electrons_per_atom": 4.8, "centre_eV": -2.03, "lower_mark_eV": -4.2, "upper_mark_eV": -0.5}}, "shares_within_0.3_eV_of_the_valence_band_top_percent": {"O 2p": 97, "Dy 5d": 1, "Mo 4d": 1, "the rest": 2}, "shares_within_0.3_eV_of_the_conduction_band_bottom_percent": {"Mo 4d": 57, "O 2p": 32, "Dy 5d": 5, "the rest": 6}, "shares_of_the_highest_filled_state_percent": {"O 2p": 98, "the rest": 1}, "shares_of_the_lowest_empty_state_percent": {"Mo 4d": 58, "O 2p": 26, "Dy 5d": 12, "the rest": 5}}, "structure": {"cell": {"a": 5.066, "b": 18.485, "c": 7.926}, "sites": [["K", "4c", 0, 0.2263, 0.25], ["Dy", "4c", 0, 0.9957, 0.25], ["Mo", "8d", 0.0204, 0.3992, 0.511], ["O", "8d", 0.107, 0.3128, 0.9829], ["O", "8d", 0.2315, 0.4023, 0.3337], ["O", "8d", 0.2408, 0.4069, 0.6861], ["O", "8d", 0.2506, 0.4654, 0.0029]], "relaxed_in": "r²SCAN", "starting_structure": "a measured one from the Crystallography Open Database"}, "ground_state": {"method": "r²SCAN", "program": "our DFT code", "energy_above_hull_meV_per_atom": 0, "magnetic_order_without_4f_moments": "none"}, "notes_on_the_results": {"notes": ["The highest energy at which K 3p holds most of the states is −10.71 eV, and the next band begins 5.65 eV above that."]}, "run_times": {"this_property": ["Our DFT code, r²SCAN single point with density of states (48 atoms, 60 k-points, 231-point k-mesh for the density of states): 2.1 min on 16 vCPUs (AMD EPYC)."]}}